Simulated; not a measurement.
{"formula": "C11H11NO5Zn", "space_group": "P-1", "property": "Bader charges", "method": {"name": "r²SCAN+rVV10, with Bader's analysis of the density", "program": "our DFT code", "known_error": "In our tests on over 100 crystals, our DFT code's and VASP's mean charges of an element differed by 0.01 e in the median, and by about 0.3 e at most, in perchlorates, where our DFT code's match a calculation with all the electrons."}, "notes": ["Sites are numbered by element in the order of the structure's list, and are given only where an element's atoms differ by 0.05 e or more.", "A Bader charge is not an oxidation state: in a salt it's usually smaller, and in an alloy it also counts how the atoms share the space.", "Our own script averages the atoms' charges, and gives any maximum of the density on a bond between two like atoms of a non-metal or metalloid to those atoms.", "The remaining notes are on the crystal's structure and ground state.", "The gap in r²SCAN+rVV10 is typically 20 to 30% too narrow, by our tests."], "structure": {"cell": {"a": 8.031, "b": 8.728, "c": 8.646, "alpha": 102.59, "beta": 99.77, "gamma": 98.69}, "sites": [["N", "2i", 0.1631, 0.4678, 0.1438], ["H", "2i", -0.009, 0.702, 0.7775], ["H", "2i", 0.0195, 0.5491, 0.3056], ["H", "2i", 0.0371, 0.2344, 0.0192], ["H", "2i", 0.2068, 0.2479, 0.1841], ["H", "2i", 0.2106, 0.9639, 0.067], ["H", "2i", 0.2364, 0.5493, 0.5988], ["H", "2i", 0.2458, 0.4207, 0.9248], ["H", "2i", 0.3171, 0.6219, 0.0484], ["H", "2i", 0.4105, 0.4628, 0.1019], ["H", "2i", 0.4692, -0.017, 0.2759], ["H", "2i", 0.4518, 0.7761, 0.5852], ["Zn", "2i", 0.0765, 0.8977, 0.3902], ["C", "2i", 0.0995, 0.3022, 0.1421], ["C", "2i", 0.1142, 0.5865, 0.237], ["C", "2i", 0.2006, 0.9731, 0.752], ["C", "2i", 0.2439, 0.2323, 0.5063], ["C", "2i", 0.2919, 0.4958, 0.0484], ["C", "2i", 0.3371, 0.9798, 0.0379], ["C", "2i", 0.3523, 0.5278, 0.5564], ["C", "2i", 0.3544, 0.9874, 0.8818], ["C", "2i", 0.3776, 0.3714, 0.5066], ["C", "2i", 0.4825, -0.0086, 0.1554], ["C", "2i", 0.4737, 0.6556, 0.5494], ["O", "2i", 0.0811, 0.0433, 0.7889], ["O", "2i", 0.1326, 0.259, 0.591], ["O", "2i", 0.1673, 0.7316, 0.2476], ["O", "2i", 0.2023, 0.8914, 0.6126], ["O", "2i", 0.2506, 0.0984, 0.4189]], "relaxed_in": "r²SCAN+rVV10", "starting_structure": "a measured one from the Crystallography Open Database"}, "values": {"mean_charges_e": {"N": -1.31, "H": 0.08, "Zn": 1.39, "C": 0.49, "O": -1.26}, "charges_of_unlike_sites_e": {"H1": 0.04, "H2": 0.1, "H3": 0.09, "H4": 0.07, "H5": 0.08, "H6": 0.06, "H7": 0.06, "H8": 0.08, "H9": 0.05, "H10": 0.09, "H11": 0.12, "C1": 0.32, "C2": 1.5, "C3": 1.71, "C4": 1.71, "C5": 0.31, "C6": -0.03, "C7": -0.04, "C8": -0.04, "C9": -0.04, "C10": -0.03, "C11": -0.02}, "mean_basin_volumes_Å3": {"N": 11.4, "H": 6.4, "Zn": 9.4, "C": 9.4, "O": 15.8}}, "ground_state": {"method": "r²SCAN+rVV10", "program": "our DFT code", "energy_above_hull_meV_per_atom": 162, "magnetic_order": "none"}, "notes_on_the_results": {"notes": ["The basins leave out 4% of the cell, where the density is under 0.001 electrons per bohr³.", "The remaining notes are on the crystal's structure and ground state.", "Its volume ends 5% smaller than in the measured structure from which it began. The calculation leaves out thermal and zero-point expansion."]}, "run_times": {"this_property": ["Our DFT code, r²SCAN+rVV10 single point with Bader charges (58 atoms, 96 k-points): 50 s on 16 vCPUs (AMD EPYC)."]}}